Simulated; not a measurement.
{"formula": "Ag2Zn", "space_group": "I4/mmm", "property": "Bader charges", "method": {"name": "r²SCAN, with Bader's analysis of the density", "program": "our DFT code", "known_error": "In our tests on over 100 crystals, our DFT code's and VASP's mean charges of an element differed by 0.01 e in the median, and by about 0.3 e at most, in perchlorates, where our DFT code's match a calculation with all the electrons."}, "notes": ["A Bader charge is not an oxidation state: in a salt it's usually smaller, and in an alloy it also counts how the atoms share the space.", "Our own script averages the atoms' charges, and gives any maximum of the density on a bond between two like atoms of a non-metal or metalloid to those atoms.", "Electrons between the atoms, as in an electride, count as an atom's unless the density has a maximum there."], "structure": {"cell": {"a": 2.921, "c": 11.345}, "sites": [["Ag", "4e", 0, 0, 0.3412], ["Zn", "2a", 0, 0, 0]], "relaxed_in": "r²SCAN", "starting_structure": "a calculated one, made by putting other elements into a structure from the Materials Project or the Crystallography Open Database and relaxing it with the learned potential PET-OMat"}, "values": {"mean_charges_e": {"Ag": -0.14, "Zn": 0.28}, "mean_basin_volumes_Å3": {"Ag": 17.5, "Zn": 13.3}}, "ground_state": {"method": "r²SCAN", "program": "our DFT code", "energy_above_hull_meV_per_atom": 13, "magnetic_order": "none"}, "notes_on_the_results": {"notes": ["The remaining notes are on the crystal's structure and ground state.", "The crystal lies 13 meV per atom above another structure of this formula, one from Alexandria in space group P-62m."]}, "run_times": {"this_property": ["Our DFT code, r²SCAN single point with Bader charges (3 atoms, 4,096 k-points): 16 s on 4 vCPUs (AMD EPYC)."]}}